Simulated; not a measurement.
{"formula": "Nd6N3S4Cl", "space_group": "Pnma", "property": "electric field gradients and quadrupole couplings", "method": {"name": "r²SCAN", "program": "our DFT code", "known_error": "In our tests on 74 crystals, 83 quadrupole couplings of various elements lay typically 10% from the measured ones, and within 25% four times in five, though small ones can be far off."}, "notes": ["The gradients are for atoms at rest. Vzz is the tensor's principal value of largest size. A coupling is the size of eQVzz/h, for the isotope's tabulated quadrupole moment Q (Stone, IAEA, INDC(NDS)-0833, 2021). A site's number counts its element's sites in the structure's order.", "Any hyperfine field from the 4f moments of Nd is left out.", "The remaining notes are on the crystal's structure and ground state.", "Nd is calculated as trivalent, with its 4f electrons held in the core, so their moment and levels are left out. Its PAW file is pslibrary's, regenerated with an added f projector that was set by agreement with VASP.", "The gap in r²SCAN is typically 20 to 30% too narrow, by our tests."], "caution": "Some of these results are doubtful; see the notes after them.", "structure": {"cell": {"a": 11.751, "b": 4.02, "c": 26.696}, "sites": [["Nd", "4c", 0.0548, 0.25, 0.1912], ["Nd", "4c", 0.0567, 0.25, 0.9259], ["Nd", "4c", 0.0885, 0.25, 0.4597], ["Nd", "4c", 0.1166, 0.25, 0.7054], ["Nd", "4c", 0.2658, 0.25, 0.0655], ["Nd", "4c", 0.2653, 0.25, 0.3311], ["N", "4c", 0.3876, 0.25, 0.2602], ["N", "4c", 0.402, 0.25, 0.0097], ["N", "4c", 0.4395, 0.25, 0.3759], ["S", "4c", 0.2851, 0.25, 0.8968], ["S", "4c", 0.3175, 0.25, 0.6413], ["S", "4c", 0.3545, 0.25, 0.5071], ["S", "4c", 0.4565, 0.25, 0.1348], ["Cl", "4c", 0.368, 0.25, 0.7678]], "relaxed_in": "r²SCAN", "starting_structure": "a calculated one from the Materials Project"}, "values": {"sites": {"Nd1": {"Vzz_1e21_V_per_m2": null}, "Nd2": {"Vzz_1e21_V_per_m2": null}, "Nd3": {"Vzz_1e21_V_per_m2": null}, "Nd4": {"Vzz_1e21_V_per_m2": null}, "Nd5": {"Vzz_1e21_V_per_m2": null}, "Nd6": {"Vzz_1e21_V_per_m2": null}, "N1": {"Vzz_1e21_V_per_m2": -1.56, "asymmetry": 0.91, "isotope": "14N", "quadrupole_coupling_size_MHz": 0.77, "highest_NQR_line_MHz": 0.752}, "N2": {"Vzz_1e21_V_per_m2": -1.74, "asymmetry": 0.38, "isotope": "14N", "quadrupole_coupling_size_MHz": 0.86, "highest_NQR_line_MHz": 0.727}, "N3": {"Vzz_1e21_V_per_m2": -1.65, "asymmetry": 0.35, "isotope": "14N", "quadrupole_coupling_size_MHz": 0.814, "highest_NQR_line_MHz": 0.681}, "S1": {"Vzz_1e21_V_per_m2": 2.98, "asymmetry": 0.39, "isotope": "33S", "quadrupole_coupling_size_MHz": 5.0, "highest_NQR_line_MHz": 2.57}, "S2": {"Vzz_1e21_V_per_m2": 2.41, "asymmetry": 0.6, "isotope": "33S", "quadrupole_coupling_size_MHz": 4.05, "highest_NQR_line_MHz": 2.14}, "S3": {"Vzz_1e21_V_per_m2": -1.66, "asymmetry": 0.83, "isotope": "33S", "quadrupole_coupling_size_MHz": 2.78, "highest_NQR_line_MHz": 1.54}, "S4": {"Vzz_1e21_V_per_m2": 1.82, "asymmetry": 0.25, "isotope": "33S", "quadrupole_coupling_size_MHz": 3.05, "highest_NQR_line_MHz": 1.54}, "Cl": {"Vzz_1e21_V_per_m2": 3.62, "asymmetry": 0.85, "Vzz_axis": "at 39° to its shortest bond (to Nd)", "isotope": "35Cl", "quadrupole_coupling_size_MHz": 7.14, "highest_NQR_line_MHz": 3.98}}}, "ground_state": {"method": "r²SCAN", "program": "our DFT code", "energy_above_hull_meV_per_atom": 59, "magnetic_order_without_4f_moments": "none"}, "notes_on_the_results": {"notes": ["In 10²¹ V/m², Vzz comes out as −16.2 (asymmetry 0.97) at Nd1, +13.1 (asymmetry 0.49) at Nd2, +12.0 (asymmetry 0.02) at Nd3, +23.3 (asymmetry 0.56) at Nd4, −15.5 (asymmetry 0.61) at Nd5 and −16.1 (asymmetry 0.36) at Nd6. That isn't given as a value, since the 4f electrons are frozen as a round shell, which leaves out their own gradient.", "By Löwdin's projections, Cl's p orbital along the axis of Vzz holds 1.78 electrons, and the two across it 1.83 each on average. These counts move charge from anions to cations, so they compare only between sites with like neighbours, and to about 0.03 electron. In our tests an imbalance of under 0.2 electron followed the gradient poorly.", "Where the asymmetry is near 1, Vzz's sign and axis say little."]}, "run_times": {"this_property": ["Our DFT code, r²SCAN single point with electric field gradients (56 atoms, 42 k-points): 1.9 min on 16 vCPUs (Intel Xeon).", "Our DFT code, r²SCAN single point (56 atoms, 42 k-points): 1.7 min on 16 vCPUs (Intel Xeon).", "Together these used 58 vCPU-minutes."]}}